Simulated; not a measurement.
{"formula": "NaLiCO3", "space_group": "P1", "property": "surface energy and band edges", "of": {"face": "(0 1 0)", "terminations": ["Na, with Na at 0.13 Å and O at 0.41 Å beneath it as cut", "Li, with Li at 0.55 Å and O at 0.76 Å beneath it as cut"]}, "method": {"name": "r²SCAN on a slab, with HSE06 for the band edges that are marked so", "program": "dft", "known_error": "In our tests on ten faces, ionisation energies were on average 0.4 eV off in HSE06 and 0.8 in r²SCAN, and up to 1.1 and 1.7 too low (MgO), and seven faces' affinities 0.3 and 0.4 eV off on average, and up to 0.9 and 1.2; the surface energy is untested."}, "notes": ["The band edges are the crystal's own, and leave out the face's states in the gap, which either side may hold.", "The cut breaks 15.0 Na–O (2.30 to 2.93 Å) and 8.6 Li–O (1.87 to 1.99 Å) bonds per nm², for the two new faces together.", "The slab's two sides differ, so its energy and stress are their means, and any pair of numbers is in the order of the terminations.", "The slab is bare and stoichiometric. A learned potential (PET-OMat) chose its cut and starting positions, from which r²SCAN relaxed it, with its middle held. A reconstruction may have been missed.", "The remaining notes are on the crystal's structure and ground state.", "The gap in r²SCAN is typically 20 to 30% too narrow, by our tests."], "caution": "Some of these results are doubtful; see the notes after them.", "structure": {"cell": {"a": 3.28, "b": 14.233, "c": 14.248, "alpha": 60.1, "beta": 87.51, "gamma": 87.7}, "sites": [["Na", "1a", 0, 0, 0], ["Na", "1a", -0.0028, 0.0246, 0.6874], ["Na", "1a", 0.0163, 0.7044, 0.3612], ["Na", "1a", 0.0515, 0.6381, 0.0662], ["Na", "1a", 0.072, 0.6745, 0.6754], ["Na", "1a", 0.0747, 0.3142, 0.7146], ["Na", "1a", 0.1143, 0.3248, 0.3518], ["Na", "1a", 0.9572, 0.9942, 0.3861], ["Na", "1a", 0.9935, 0.3556, 0.0355], ["Li", "1a", 0.473, 0.1959, 0.2411], ["Li", "1a", 0.4904, 0.9235, 0.2281], ["Li", "1a", 0.5091, 0.2238, 0.9325], ["Li", "1a", 0.5074, 0.8663, 0.9154], ["Li", "1a", 0.5328, 0.8796, 0.6308], ["Li", "1a", 0.5483, 0.549, 0.584], ["Li", "1a", 0.548, 0.5714, 0.9091], ["Li", "1a", 0.5634, 0.553, 0.2842], ["Li", "1a", 0.6031, 0.268, 0.555], ["C", "1a", 0.0331, 0.7655, 0.8228], ["C", "1a", 0.068, 0.4608, 0.4772], ["C", "1a", 0.5176, 0.7951, 0.4723], ["C", "1a", 0.5227, 0.7809, 0.1427], ["C", "1a", 0.5287, 0.1102, 0.7995], ["C", "1a", 0.5251, 0.1155, 0.4754], ["C", "1a", 0.5451, 0.4476, 0.8085], ["C", "1a", 0.5481, 0.4386, 0.1551], ["C", "1a", 0.9897, 0.1171, 0.1272], ["O", "1a", 0.0251, 0.7958, 0.8943], ["O", "1a", 0.0236, 0.8368, 0.7212], ["O", "1a", 0.0508, 0.6639, 0.8519], ["O", "1a", 0.0469, 0.5316, 0.3757], ["O", "1a", 0.0592, 0.4911, 0.5489], ["O", "1a", 0.0979, 0.3589, 0.5078], ["O", "1a", 0.4277, 0.1097, 0.392], ["O", "1a", 0.4383, 0.3474, 0.1663], ["O", "1a", 0.4728, 0.8807, 0.3792], ["O", "1a", 0.4683, 0.0174, 0.8081], ["O", "1a", 0.4773, 0.7007, 0.4833], ["O", "1a", 0.4912, 0.1218, 0.8832], ["O", "1a", 0.5123, 0.44, 0.9024], ["O", "1a", 0.5107, 0.8671, 0.0491], ["O", "1a", 0.528, 0.6869, 0.1503], ["O", "1a", 0.5291, 0.7887, 0.2289], ["O", "1a", 0.5236, 0.03, 0.5692], ["O", "1a", 0.5425, 0.3616, 0.8002], ["O", "1a", 0.58, 0.5413, 0.7227], ["O", "1a", 0.5887, 0.5213, 0.0599], ["O", "1a", 0.6042, 0.8043, 0.5547], ["O", "1a", 0.616, 0.4464, 0.2392], ["O", "1a", 0.6278, 0.1916, 0.7066], ["O", "1a", 0.6234, 0.2067, 0.465], ["O", "1a", 0.9899, 0.1479, 0.1985], ["O", "1a", 0.9859, 0.0153, 0.1578], ["O", "1a", 0.9933, 0.189, 0.0257]], "relaxed_in": "r²SCAN", "starting_structure": "a measured one from the Crystallography Open Database", "slab": {"atoms": 108, "thickness_A": 24.7, "surface_cell": {"a": 3.28, "b": 14.25, "gamma": 92.5}}}, "values": {"mean_surface_energy_J_per_m2": 0.59, "ionisation_energy_eV": [4.86, 5.36], "electron_affinity_eV": [-0.52, -0.03], "ionisation_energy_hse06_eV": [5.79, 6.29], "electron_affinity_hse06_eV": [-0.86, -0.35], "filled_surface_states_above_valence_top_eV": 0.46, "mean_tensile_surface_stress_averaged_over_directions_N_per_m": 0.5, "outer_atoms_move_out_from_slab_middle_A": [{"Na": -0.32}, {"Li": -0.55}]}, "ground_state": {"method": "r²SCAN", "program": "dft", "energy_above_hull_meV_per_atom": 0, "magnetic_order": "none"}, "notes_on_the_results": {"notes": ["Relaxing moves Li atoms by up to 1.5 Å, so the values are of a face that has rearranged, and may no longer end as it was cut.", "The slab's lowest empty level lies 1.1 eV below the crystal's conduction band. It isn't counted as a state of the face, since it is bound by under 0.7 eV, if at all, and so probably spreads into the vacuum.", "Another cut of this face gives 0.64 J/m², as the mean of its two sides."]}, "run_times": {"this_property": ["The learned potential PET-OMat, first guess at the structure, which DFT may not use (54 atoms): 29 s on 4 vCPUs (Intel Xeon).", "The learned potential PET-OMat, screening and relaxations of candidate slabs, 4 runs: from 6.4 min (at most 128 atoms, 1 face) to 18 min (at most 128 atoms, 6 faces) on 16 vCPUs (AMD EPYC), summing to 48 min.", "r²SCAN single point, 27 runs: from 6 s (54 atoms, 4 k-points, cell with vacuum) to 59 s (108 atoms, 14 k-points, cell with vacuum) on 16 vCPUs, summing to 14 min.", "r²SCAN relaxation in a fixed cell, 12 runs (10 k-points, cell with vacuum): from 26 s (54 atoms, 6 steps) to 67 s (108 atoms, 7 steps) on 16 vCPUs (AMD EPYC), summing to 9.1 min.", "r²SCAN single point with band energies, 8 runs: from 11 s (54 atoms, 16 k-points, bands at 1 k-point) to 2.2 min (108 atoms, 14 k-points, bands at 29 k-points, cell with vacuum) on 16 vCPUs, summing to 12 min.", "HSE06 single point with band energies (54 atoms, 16 k-points, bands at 1 k-point): 44 s on 32 vCPUs (AMD EPYC).", "HSE06 single point, 6 runs (54 atoms, 4 k-points, cell with vacuum): 37 to 76 s each on 16 vCPUs, summing to 5.0 min.", "Together these used 24 vCPU-hours.", "These runs were for 6 cuts of its faces together."]}}